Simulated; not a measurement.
{"formula": "NiZnSn", "space_group": "P4/nmm", "property": "Mössbauer parameters", "of": {"nucleus": "119Sn"}, "method": {"name": "r²SCAN", "program": "dft", "known_error": "In our tests its isomer shifts missed 27 measured ones by 0.12 mm/s on average, and its splittings were typically a quarter off, and too large for tin(II)."}, "notes": ["The parameters are for atoms at rest. Velocities are for the γ ray of 23.87 keV. The splitting has the sign of eQVzz, for the excited level's tabulated quadrupole moment Q of −132 mb (Stone, IAEA, INDC(NDS)-0833, 2021).", "The isomer shift is against CaSnO₃ or SnO₂, from the density at the nucleus by a straight line that is fitted to the measured shifts of 27 sites. How well it ranks similar crystals hasn't been tested.", "Spin–orbit coupling is left out, which can move the gradients at and beside Sn. In our tests it moved some heavy elements' by next to nothing, and Bi's in Bi₂Se₃ by over half."], "caution": "The crystal's structure or ground state is in some doubt; see the notes after the results.", "structure": {"origin_choice": 2, "cell": {"a": 4.086, "c": 5.874}, "sites": [["Ni", "2a", 0.75, 0.25, 0], ["Zn", "2c", 0.25, 0.25, 0.2508], ["Sn", "2c", 0.25, 0.25, 0.7144]], "relaxed_in": "r²SCAN", "starting_structure": "a calculated one from the Alexandria database"}, "values": {"sites": {"Sn": {"isomer_shift_mm_per_s": 1.95, "quadrupole_splitting_mm_per_s": 0.83, "Vzz_1e21_V_per_m2": -10.1, "asymmetry": 0.01, "Vzz_axis": "along c (towards a neighbouring Zn)"}}}, "ground_state": {"method": "r²SCAN", "program": "dft", "energy_above_hull_meV_per_atom": 62, "magnetic_order": "none"}, "notes_on_the_results": {"notes": ["By Löwdin's projections, Sn's valence shell holds 1.67 s and 3.24 p electrons, of which the p orbital along the axis of Vzz holds 1.16 electrons, and the two across it 1.04 each on average. These counts move charge from anions to cations, so they compare only between sites with like neighbours, and to about 0.03 electron. In our tests an imbalance of under 0.2 electron followed the gradient poorly. In a few test crystals an s electron was worth about +3.6 mm/s of shift, and a p electron −0.4.", "The remaining notes are on the crystal's structure and ground state.", "The crystal's relaxation began in space group P2_1/m with 6 atoms in the primitive cell, and ended within 0.03 Å of the higher symmetry of space group P4/nmm.", "Another structure of this formula, one from OQMD in space group F-43m, lies 26 meV per atom below the crystal."]}, "run_times": {"this_property": ["r²SCAN single point with electric field gradients (6 atoms, 3,920 k-points): 30 s on 16 vCPUs (Intel Xeon).", "r²SCAN single point with electric field gradients (6 atoms, 1,872 k-points): 60 s on 4 vCPUs (Intel Xeon).", "r²SCAN single point (6 atoms, 864 k-points): 28 s on 4 vCPUs (Intel Xeon).", "Together these used 14 vCPU-minutes."]}}